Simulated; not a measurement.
{"formula": "Ca5Zn3", "space_group": "I4/mcm", "property": "dilute substitutional solute", "of": {"solute": "Si"}, "method": {"name": "r²SCAN supercell, relaxed in a fixed cell and corrected for its strain", "program": "dft", "known_error": "In pure non-magnetic metals, plain r²SCAN missed 22 measured heats of solution by 0.13 eV on average and up to 0.5, 32 changes of volume by 0.6 Å³ and up to 3.8, with transition metals' the worst, and 18 bindings with a vacancy by 0.07 eV and up to 0.2, and all three heats at saturation were 0.3 to 0.7 eV too high; no compound was checked; no magnet was checked in this functional."}, "notes": ["One atom of Si took the place of one of Zn or Ca in a ferromagnetic supercell of 48 atoms that repeats every 9.5 Å, and the atoms were relaxed in the fixed cell. Each of four unlike sites was calculated.", "An element's sites are numbered in the order in which the structure lists them."], "caution": "The crystal's structure or ground state is in some doubt; see the notes after the results.", "values": {"replaces": "Zn", "site": ["Zn", "4a", 0, 0, 0.25], "heat_of_solution_from_its_element_eV": -1.39, "chemical_potential_of_the_replaced_atom_for_that_heat_from_its_element_eV": -0.51, "heat_of_solution_at_saturation_eV": 0.24, "change_of_volume_Å3_per_solute_atom": -11.4}, "structure": {"cell": {"a": 7.784, "c": 15.521}, "sites": [["Ca", "4c", 0, 0, 0], ["Ca", "16l", 0.1735, 0.6735, 0.1471], ["Zn", "4a", 0, 0, 0.25], ["Zn", "8h", 0.3868, 0.8868, 0]], "relaxed_in": "r²SCAN", "starting_structure": "a calculated one from the Materials Project"}, "ground_state": {"method": "r²SCAN", "program": "dft", "energy_above_hull_meV_per_atom": 0, "magnetic_order": "ferromagnetic"}, "notes_on_the_results": {"notes": ["Its heat of solution on Zn1 is −1.39 eV, counted from Si (space group Fd-3m), so dissolving it gives off heat. That is for the growth of the host that favours the solute most, with a chemical potential, counted from the element at 0 K, of −0.51 eV for Zn, in equilibrium with elemental Ca. The heat would be −1.35 eV on Zn2, 0.14 eV on Ca1 and 0.92 eV on Ca2, in the growth that favours each. At saturation the heat on Zn1 is 0.24 eV, with chemical potentials, counted from the elements at 0 K, of −1.60 eV for Si and −0.49 eV for Zn, in equilibrium with solid CaZn (structure by analogy) and solid Ca₂Si from the Materials Project. That heat depends on how stable solid CaZn really is, for which only a predicted structure was used. The higher the heat at saturation, the less dissolves.", "With the Si on Zn1, relaxing moves the nearest atoms: 10 Ca by between 0.09 Å inwards and 0.03 Å outwards. The Si stays on the site, and as nearest neighbours has 10 Ca at 3.20 to 3.91 Å. By the cell's stress and the host's bulk modulus, each atom of Si would shrink the crystal by 11.4 Å³, or 39% of a mean atom's volume. The Si has next to no moment. It changes the crystal's net moment by −1.06 μB.", "On Zn2 the Si would change the volume by −6.1 Å³, and has 1 Zn at 2.52 Å. On Ca2 it would change the volume by −15.4 Å³, ends 1.13 Å off the site, and has 3 Zn at 2.52 to 2.58 Å.", "With the Si on Ca1, a check fails. It changes the moments of atoms over 5.5 Å away by up to 0.3 μB, so the supercell has left the crystal's magnetic state. That bears only on a much dearer site's figure.", "No site between the atoms was calculated. Each cell was relaxed again after the Si had been pushed 0.3 Å off its place, so that no symmetry could hold it. That gained no more than 0.02 eV. A lower form may still have been missed. Zero-point motion and the entropy of vibrations are left out.", "The remaining notes are on the crystal's structure and ground state.", "DFT often gives a metal weak moments that the real one lacks, so this one's may not be real."]}, "run_times": {"this_property": ["Choice of a supercell: 2 s on 16 vCPUs (AMD EPYC).", "r²SCAN single point, 7 runs (spin-polarised): from 9.2 min (16 atoms, 360 k-points) to 19 min (48 atoms, 120 k-points) on 16 vCPUs (AMD EPYC), summing to 91 min.", "r²SCAN relaxation in a fixed cell, 12 runs (48 atoms, 15 k-points, spin-polarised): from 3.1 min (4 steps) to 8.2 min (7 steps) on 16 vCPUs (AMD EPYC), summing to 57 min.", "Together these used 40 vCPU-hours.", "Its runs, timed or not, include those on the perfect crystal, but not any shared ones behind its elements' energies and its competing phases."]}}